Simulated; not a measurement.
{"step": "Ti(N(CH3)2)3(Cp)* → Ti(N(CH3)2)3* + (Cp)*", "abbreviations": {"Cp": "cyclopentadienyl, C5H5"}, "face": "Al₃Ti(110)", "about": "Part of a network of reactions for the thermal atomic layer deposition of Al3Ti on itself. The slab was cut from the crystal at rev-vdW-DF2's lattice (a = 3.833, c = 8.610 Å), and is 8.1 Å thick, with its lowest 57% of atoms held and Al outermost. In rev-vdW-DF2 it had the lowest surface energy of 23 endings of 9 low-index faces that aren't polar, each in its smallest cell, at chemical potentials midway between those of the film's equilibria with its two neighbouring solids. In rev-vdW-DF2's tests of this slab with Cl, CO and an adatom, a finer k-mesh than the energies' moved an energy of adsorption by up to 0.03 eV (1.9%), a wider cell (where the site was the same) by 0.007 eV (0.5%), and more held layers by 0.07 eV (4.5%), where the percentages are of those energies' mean size.", "method": "Plane-wave PAW DFT in our DFT code. rev-vdW-DF2 made the structures and vibrations, from starts that learned potentials proposed, and r²SCAN+rVV10, optB88-vdW and RPBE are single points on those structures. optB88-vdW is close kin to rev-vdW-DF2, so their agreement shows little, and RPBE has no dispersion, so it binds large fragments too weakly. A star marks what is adsorbed. Each fragment is alone in its cell on a clean face, where a film that grows is crowded and rough. Energies are electronic, with no zero-point energy unless they say so. The slab is Al88Ti24, with its lowest 64 atoms held, in a cell of 1.87 nm² by 30 Å, with a dipole correction. Its k-mesh is 2×2 shifted for structures and 2×2 shifted for energies, which are extrapolated from a Gaussian smearing of 0.2 eV. Each energy had a search for lower electronic states. rev-vdW-DF2's also tested for a magnet, and the other methods have spin only where it found one. Wavenumbers are with the slab held still, so by the reduced mass the stretch of a bond to one of its atoms is too low, by up to about half where that atom is much the lighter. Reactants and products are each at their lowest found, and apart, from runs that aren't among those timed here. For a metal complex that any cycle doses, a whole silane, H2, O2, O3 and N2O, that is only among the forms in which it lands from the gas. Free molecules and solids were relaxed in rev-vdW-DF2 too, in cells and meshes of their own, and each method has one cutoff for them and the slab. Atoms count as bonded within 1.22 times the sum of their covalent radii plus 0.1 Å, and hollows of different stacking aren't told apart.", "search": "The learned potential PET-MAD began 32 scans, and refined the lowest, which it also tried at 24 other places. Another learned potential climbed from 32 copies of the lowest tops. DFT tried 3 of the lowest paths, and a lower one may exist. Moves between sites and conformers are taken to be faster than the step. One calculator jumped between all these structures, which is the likely cause of any warning on its trajectory's energy.", "known_errors": ["Against 15 barriers of small molecules on Ru, Rh, Ir and NiAl, derived from measurements (three are those of functionals that match molecular beams, one of them RPBE), the mean absolute error was 0.41 eV (46% of the mean size) in rev-vdW-DF2, 0.50 (55%) in r²SCAN+rVV10, 0.35 (39%) in optB88-vdW and 0.16 (18%) in RPBE. On average rev-vdW-DF2 put the 7 from the gas 0.56 eV (77%) too low, the 5 splittings on the surface 0.29 eV (31%) too low and the 3 recombinations 0.28 eV (22%) too high. In rev-vdW-DF2, 29 differences between them of over 0.2 eV (0.87 on average) were 58% off, and 86% had the right sign. So rev-vdW-DF2 missed our pass mark (0.2 eV and 25%, with differences under 50% off and 85% right in sign). RPBE met it. Trends between faces are barely tested. No measured case had a halogen, a precursor or a large ligand, or was on Mo or a silicide.", "In all 26 whole reactions that were checked against tabulated enthalpies (of metal halides, carbonyls and RuO₄), all four methods put the way from the gaseous precursor to the film too far uphill, by a mean 1.6 to 1.9 eV a molecule (47% to 57% of the mean size). Their spread doesn't show this error, and how it's shared among the steps is unknown.", "A random 162 steps were searched again on PET-MAD alone, about three times as hard and from another seed. In rev-vdW-DF2 its top was over 0.1 eV lower (about 14% of a typical barrier) in 24, and that much higher in 11. Only 10 of the lower ones were converged saddles that lead to the products, and those were at most 0.5 eV lower.", "As a test of the program alone, VASP made r²SCAN+rVV10 single points on the same structures for 1099 steps of smaller fragments without spin. Its barriers differed from our DFT code's by a mean 0.004 eV (0.6% of their mean size), and by at most 0.03."], "outcome": "The top is a saddle that was converged on DFT's forces, with a negative curvature along its mode. DFT relaxations from its two sides gave the structures before and after it. Those could stop at 0.05 eV/Å, so either may be a shelf and no true minimum. It's the highest point of a path of several stages, not all of which DFT followed. An earlier saddle, 0.27 eV lower in rev-vdW-DF2, changes how the reactants are bound, and this top is from a further search that began beyond it.", "top_above_the_reactants_eV": {"r²SCAN+rVV10": 1.23, "RPBE": 1.23}, "top_above_the_free_molecule_eV": {"r²SCAN+rVV10": 0.03, "optB88-vdW": -0.09, "RPBE": 1.79, "signs": "differ"}, "reaction_energy_eV": {"rev-vdW-DF2": -0.91, "r²SCAN+rVV10": -0.93, "optB88-vdW": -0.84, "RPBE": -0.68, "range": "0.25 eV, 30% of their mean size (0.09 eV without RPBE)", "signs": "agree"}, "rates": {"about": "By transition-state theory, at kT/h over the highest in free energy of the top and the two sides, with no tunnelling, diffusion or count of equivalent paths. Where two fragments meet, a constant is per site, and is to be multiplied by both coverages. The adsorbate's atoms vibrate harmonically on a rigid slab, with imaginary modes and those under 50 cm⁻¹ raised to that, which understates the entropy of what is loosely bound.", "°C": [200, 300, 400], "forward": {"rev-vdW-DF2_zero_point_change_to_the_top_eV": -0.11, "rev-vdW-DF2_prefactor_over_the_top_at_300_°C_per_s": "8.6e+12", "log10_rate_constant_per_s": {"rev-vdW-DF2": [1.8, 3.8, 5.3], "r²SCAN+rVV10": [0.9, 3.1, 4.7], "optB88-vdW": [1.8, 3.8, 5.3], "RPBE": [0.9, 3.1, 4.6], "range": [0.9, 0.7, 0.7], "range_without_RPBE": [0.9, 0.7, 0.6]}}, "backward": {"rev-vdW-DF2_zero_point_change_to_the_top_eV": -0.03, "rev-vdW-DF2_prefactor_over_the_top_at_300_°C_per_s": "4.8e+12", "log10_rate_constant_per_s": {"rev-vdW-DF2": [-8.9, -5.1, -2.5], "r²SCAN+rVV10": [-10.0, -6.0, -3.2], "optB88-vdW": [-8.2, -4.5, -1.9], "RPBE": [-7.4, -3.8, -1.4], "range": [2.6, 2.2, 1.8], "range_without_RPBE": [1.8, 1.5, 1.3]}}, "from_the_gas": {"about": "Of an ideal gas that is trapped at every collision, and then either leaves or takes this step, on 15 sites a nm².", "collisions_per_site_and_s_at_10_Pa": [5200.0, 4700.0, 4300.0], "log10_chance_per_collision": {"rev-vdW-DF2": [-7.7, -7.5, -7.3], "r²SCAN+rVV10": [-7.6, -7.4, -7.3], "optB88-vdW": [-6.3, -6.4, -6.4], "RPBE": [-26.3, -22.9, -20.4], "range": [20.0, 16.5, 14.0], "range_without_RPBE": [1.4, 1.1, 0.9]}}}, "in_rev-vdW-DF2": {"apart": {"Ti(N(CH3)2)3(Cp)*": "N to 1 Al", "Ti(N(CH3)2)3*": "Ti to 4 Al and 1 Ti; N to 1 Al (×2)", "(Cp)*": "C to 1 Al (×2)"}, "along_the_path": {"before": {"eV_against_the_top_on_the_structures_mesh": -0.4, "parting_Ti1–C33_Å": 2.31, "bonded": "Ti to 2 Al; N to 1 Al (×2)"}, "top": {"eV_against_the_top_on_the_structures_mesh": 0.0, "parting_Ti1–C33_Å": 3.38, "bonded": "Ti to 3 Al and 1 Ti; N to 1 Al (×2)"}, "after": {"eV_against_the_top_on_the_structures_mesh": -0.01, "parting_Ti1–C33_Å": 4.05, "bonded": "Ti to 4 Al and 1 Ti; N to 1 Al (×2)"}}, "at_the_top": {"bonds_to_the_slab_Å": {"Ti1–Al(s)": [2.98, 3.05, 3.26], "Ti1–Ti(s)": [3.18], "N6–Al(s)": [1.99], "N24–Al(s)": [2.0]}, "own_bonds_Å": {"Ti1–N6": 2.19, "C2–N6": 1.49, "N6–C7": 1.48, "Ti1–C11": 2.59, "Ti1–N15": 1.87, "C11–N15": 1.46, "N15–C16": 1.45, "Ti1–N24": 2.14, "C20–N24": 1.48, "N24–C25": 1.48, "C29–C31": 1.4, "C31–C33": 1.42, "C33–C35": 1.43, "C29–C37": 1.43, "C35–C37": 1.4}, "bader_charge_e": -0.82, "bader_charges_e": {"Ti1": 1.56, "C2": 0.26, "N6": -1.36, "C7": 0.28, "C11": 0.27, "N15": -1.11, "C16": 0.33, "C20": 0.28, "N24": -1.35, "C25": 0.29, "C29": -0.07, "C31": -0.09, "C33": -0.14, "C35": -0.07, "C37": -0.08}, "work_function_eV": {"clean": 4.31, "with_it": 4.59}, "d_band_centre_of_the_bonded_atoms_when_clean_eV": 1.23, "largest_move_of_a_slab_atom_Å": 0.18, "wavenumbers_cm-1": "46i 38 43 54 62 70 80 103 104 121 128 134 153 162 172 179 203 214 220 225 233 246 258 268 273 291 308 318 330 336 361 408 426 480 495 559 577 584 638 677 698 724 747 804 836 871 878 896 962 974 992 1007 1009 1022 1024 1038 1060 1065 1076 1081 1082 1118 1123 1123 1129 1191 1195 1225 1231 1243 1250 1354 1370 1373 1377 1396 1400 1403 1406 1407 1413 1424 1428 1433 1435 1436 1444 1447 1451 1454 1459 2852 2859 2880 2888 2891 2899 2919 2933 2950 2965 2967 2970 2977 2979 3001 3012 3028 3032 3101 3107 3119 3127 3140", "structure_Å": "Ti1 0.00 0.00 1.94; C2 -1.59 -2.72 2.71; H3 -1.56 -3.82 2.65; H4 -1.70 -2.42 3.76; H5 -2.47 -2.39 2.14; N6 -0.34 -2.15 2.13; C7 0.79 -2.82 2.81; H8 0.70 -3.91 2.71; H9 1.75 -2.53 2.35; H10 0.81 -2.57 3.88; C11 -2.20 0.56 3.19; H12 -2.24 0.57 4.29; H13 -2.12 -0.49 2.88; H14 -3.15 0.95 2.76; N15 -1.07 1.34 2.70; C16 -1.19 2.73 3.10; H17 -1.23 2.78 4.21; H18 -2.12 3.16 2.70; H19 -0.34 3.33 2.75; C20 2.13 2.06 2.77; H21 1.53 2.79 2.22; H22 1.80 2.04 3.82; H23 3.18 2.40 2.72; N24 2.01 0.71 2.16; C25 3.02 -0.14 2.81; H26 3.05 -1.15 2.37; H27 2.84 -0.23 3.89; H28 4.03 0.30 2.68; C29 -1.60 -0.41 6.47; H30 -2.50 -0.75 6.98; C31 -0.70 -1.22 5.76; H32 -0.74 -2.30 5.69; C33 0.35 -0.39 5.28; H34 1.30 -0.74 4.89; C35 0.09 0.95 5.74; H36 0.74 1.81 5.60; C37 -1.11 0.93 6.45; H38 -1.58 1.79 6.93; Ti(s) -0.17 0.07 -1.23; Al(s) 2.24 0.85 0.17; Al(s) -0.39 -2.45 0.16; Al(s) 0.04 2.56 -0.07"}}, "notes": ["Ti(N(CH3)2)3(Cp)* is taken as it lands from the gas, with no full bond from its Ti to the slab. A form with one may be much lower, and may be the one in which it lands on another face.", "Whatever has over nine atoms other than H is in a wider cell than the rest. Each energy is taken against its own cell's clean slab.", "In RPBE the reactant lies above the free molecule at this structure, so that method's rates here mean little."], "run_times": ["a search for a fragment's poses with the learned potential PET-MAD (150 atoms): 1,483 s on 16 vCPUs (AMD EPYC).", "a search for a step's saddles with the learned potential PET-MAD, 2 runs (150 atoms): 3,035 to 5,197 s each on 16 vCPUs (AMD EPYC, Intel Xeon).", "rev-vdW-DF2 search for a saddle and its ends in our DFT code, with the learned potential PET-MAD choosing the steps, 3 runs (150 atoms): 3,094 to 8,378 s each on 16 vCPUs (AMD EPYC, Intel Xeon).", "rev-vdW-DF2 relaxation of a slab in our DFT code (112 atoms): 39 s on 16 vCPUs (AMD EPYC).", "rev-vdW-DF2 single point on a slab in our DFT code, with a search for lower electronic states, 3 runs (112 to 150 atoms): 28 to 515 s each on 16 vCPUs (AMD EPYC).", "r²SCAN+rVV10 single point on a slab in our DFT code, with a search for lower electronic states, 2 runs (112 to 150 atoms): 76 to 137 s each on 16 vCPUs (AMD EPYC).", "optB88-vdW single point on a slab in our DFT code, with a search for lower electronic states, 2 runs (112 to 150 atoms): 32 to 71 s each on 16 vCPUs (AMD EPYC).", "RPBE single point on a slab in our DFT code, with a search for lower electronic states, 2 runs (112 to 150 atoms): 31 to 98 s each on 16 vCPUs (AMD EPYC, Intel Xeon).", "searches for saddles and their ends with a learned potential, and not DFT (150 atoms): 40 s on one shared H100.", "rev-vdW-DF2 relaxation of a held top in our DFT code, with the learned potential PET-MAD choosing the steps (150 atoms): 532 s on 16 vCPUs (Intel Xeon).", "rev-vdW-DF2 force constants of an adsorbate by finite differences in our DFT code, 7 runs (150 atoms): 653 to 4,474 s each on 16 vCPUs (AMD EPYC, Intel Xeon)."]}